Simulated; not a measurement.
{"formula": "Ni2RhCu5", "space_group": "Pbam", "property": "relaxed structure and formation energy", "method": {"name": "r²SCAN", "program": "dft", "known_error": "On alloys and other crystals with few anions or none in our tests, it missed measured formation enthalpies by 0.05 eV per atom and volumes by 1.5% on average. Its competing phases and elements may have used any of our builds. Put on one zero, their energies agreed within 0.13 meV per atom in nine of ten, but about one magnetic run in fifty ended in another state."}, "notes": ["A learned potential took the relaxation's first steps, and DFT finished it. No distortion of lower symmetry was looked for, except any that an order of spins or orbitals brings, so the crystal may be unstable against one.", "The hull is built from a list of measured and predicted phases of these elements, in the same method. Most of those were relaxed by a learned potential and then loosely by DFT, which in a few left the potential's cell as it was.", "In our tests the cohesive energies of 22 transition metals missed by 0.4 eV per atom on average, and a compound carries its elements' errors in proportion.", "The states at the Fermi level are averaged over about 0.1 eV.", "A label such as Cu1 counts that element's sites, in the structure's order.", "The formation energy is relative to ferromagnetic fcc Ni, fcc Rh and fcc Cu.", "Our list of phases has no other structure of this formula, so none was compared."], "values": {"formation_energy_eV_per_atom": 0.053, "energy_above_hull_meV_per_atom": 54, "cohesive_energy_eV_per_atom": 4.22, "band_gap_eV": 0.0, "states_at_fermi_level_per_eV_per_atom": 0.67, "unenhanced_sommerfeld_coefficient_mJ_per_K2_per_mol_of_atoms": 1.59, "density_g_per_cm3": 9.71, "volume_Å3_per_atom": 11.5, "magnetic_order": "none", "dimensions_of_bonding": 3, "is_polar": false, "nearest_neighbours_Å": {"Cu–Cu": 2.49, "Ni–Cu": 2.5, "Ni–Rh": 2.53}, "neighbours": {"Ni": "10 Cu at 2.50 to 2.57 Å and 2 Rh at 2.53 Å [cuboctahedron]", "Rh": "4 Ni at 2.53 Å and 8 Cu (2 at 2.54, 2 at 2.55 and 4 at 2.57 Å) [cuboctahedron]", "Cu1": "6 Cu (2 at 2.52 and 4 at 2.53 Å), 4 Ni at 2.54 Å and 2 Rh at 2.54 Å [cuboctahedron]", "Cu2": "6 Cu (2 at 2.49, 2 at 2.53 and 2 at 2.54 Å), 4 Ni (1 at 2.50, 1 at 2.51 and 2 at 2.57 Å) and 2 Rh at 2.57 Å [cuboctahedron]", "Cu3": "7 Cu (2 at 2.49, 1 at 2.52 and 4 at 2.54 Å), 4 Ni (2 at 2.52 and 2 at 2.54 Å) and 1 Rh at 2.55 Å [cuboctahedron]"}, "shortest_distances_of_other_pairs_Å": {"Ni–Ni": 3.57, "Rh–Rh": 3.57}, "lowest_mixture_of_other_formulas": [{"formula": "Cu", "share_of_atoms": 0.625}, {"formula": "Ni4Rh", "space_group": "I4/m", "share_of_atoms": 0.312, "formation_energy_eV_per_atom": -0.002, "structure_is_from": "Alexandria"}, {"formula": "Rh", "share_of_atoms": 0.062}], "energy_above_that_mixture_meV_per_atom": 54}, "structure": {"cell": {"a": 5.084, "b": 10.14, "c": 3.57}, "sites": [["Ni", "4g", 0.2482, 0.1252, 0], ["Rh", "2b", 0, 0, 0.5], ["Cu", "2d", 0, 0.5, 0.5], ["Cu", "4g", 0.2424, 0.3714, 0], ["Cu", "4h", 0.002, 0.7485, 0.5]], "relaxed_in": "r²SCAN", "before_relaxation": {"source": "a calculated one from the Alexandria database", "space_group": "Pbam", "cell": {"a": 5.173, "b": 10.311, "c": 3.592}, "sites": [["Ni", "4g", 0.2447, 0.1248, 0], ["Rh", "2b", 0, 0, 0.5], ["Cu", "2d", 0, 0.5, 0.5], ["Cu", "4g", 0.2397, 0.3716, 0], ["Cu", "4h", 0.005, 0.7485, 0.5]]}}, "notes_on_the_results": {"notes": ["No lower state came from starting with parallel or opposed spins."]}, "run_times": {"relaxation_and_ground_state": ["The learned potential PET-OMat, first guess at the structure, which DFT may not use (16 atoms): 9 s on 4 vCPUs (AMD EPYC).", "r²SCAN single point, 4 runs (16 atoms): from 43 s (252 k-points, light settings) to 54 s (288 k-points, light settings) on 4 vCPUs (Intel Xeon), summing to 3.3 min.", "r²SCAN single point, 9 runs: from 19 s (16 atoms, 240 k-points, spin-polarised, light settings) to 2.2 min (32 atoms, 126 k-points, spin-polarised, light settings) on 16 vCPUs (Intel Xeon), summing to 7.8 min.", "r²SCAN relaxation (16 atoms, 216 k-points, 4 steps): 18 s on 16 vCPUs (Intel Xeon).", "r²SCAN single point with band energies (16 atoms, 240 k-points, bands at 228 k-points): 23 s on 16 vCPUs (Intel Xeon).", "Together these used 2.5 vCPU-hours."]}}